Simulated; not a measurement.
{"formula": "SmFeSi", "space_group": "P4/nmm", "property": "optical response and colour of a metal", "method": {"name": "r²SCAN", "program": "our DFT code", "known_error": "In our tests on 21 metals, its reflectance near 633 nm missed the measured one by 4 percentage points in the median, but by 19 to 28 in copper, TiN and AuAl₂, and in an earlier test by 38 in VN."}, "notes": ["The spectrum is that of independent particles, without local fields or spin–orbit coupling. The free electrons' damping isn't calculated, but taken as 0.1 eV. The transitions between bands are smeared by 0.1 eV, and their lifetimes, which would smooth peaks and dips, are left out.", "A reflectance is a flat surface's at normal incidence, and the colour is that of its mirror reflection in daylight. They and ε are means over polarisations. The film is free-standing and has that mean ε, and the sunlight is AM1.5G. The sphere is far smaller than the wavelength, and a value for a range is a mean over photon energy.", "These are the figures of the magnetic order that is given, and can change much with that order. The plasma energy and colour can be far off if the moments are false. Its magnetic order, with its orbitals, has less symmetry than the structure, and so adds to any difference between polarisations. Domains, or warmth, would average that part out. The 4f electrons of Sm are held in the core, so every transition from or to them is missing.", "The lowest plasmon is taken as the first energy at which ε₁ rises through zero with an ε₂ under 2, or under 5 if that zero is sharp. The strongest peak of energy loss can lie far higher. Over 8 eV ε₁ often grazes zero, so the plasmon can be many eV wide, and another zero could have counted. Its energy hasn't been tested against measurement.", "The remaining notes are on the crystal's structure and ground state.", "Sm is calculated as trivalent, with its 4f electrons held in the core, so their moment and levels are left out. Its PAW file is pslibrary's, regenerated with an added f projector that was set by agreement with VASP.", "r²SCAN puts the magnetic metals Cr, Fe and Co too low in energy beside many of their compounds, so one that has been made can seem unstable, most of all where that element is among its competing phases.", "r²SCAN can give a metal moments that are too large, or that the real one lacks, and can choose the wrong order."], "caution": "The crystal's structure or ground state is in some doubt; see the notes after the results.", "values": {"unscreened_plasma_energy_of_free_electrons_eV": 1.96, "polarisation_of_plasmon_and_onset": "along c", "lowest_plasmon_eV": 15.71, "interband_onset_eV": null, "reflectance_percent": {"450 nm": 42, "550 nm": 43, "633 nm": 48, "650 nm": 48}, "permittivity_at_633_nm": {"ε1": 0.3, "ε2": 14}, "interband_ε2": {"0.5 eV": 73, "0.75 eV": 36, "1 eV": 25, "1.25 eV": 22, "1.5 eV": 19, "2 eV": 14, "3 eV": 10, "5 eV": 9.2}, "colour_CIELAB": {"L*": 72, "a*": 4, "b*": 2, "C*": 4}, "sunlight_absorbed_by_an_opaque_piece_percent": 49, "daylight_through_a_10_nm_film_percent": 36, "width_of_hyperbolic_range_eV": null, "absorption_of_a_small_sphere_in_water_um2_per_um3": {"400 to 700 nm": 18, "700 to 1350 nm": 6.8}, "mean_interband_ε2_from_800_to_2500_nm": 31}, "structure": {"origin_choice": 2, "cell": {"a": 4.124, "c": 6.71}, "sites": [["Sm", "2c", 0.25, 0.25, 0.3228], ["Fe", "2a", 0.75, 0.25, 0], ["Si", "2c", 0.25, 0.25, 0.8117]], "relaxed_in": "r²SCAN", "starting_structure": "a calculated one from the Materials Project"}, "ground_state": {"method": "r²SCAN", "program": "our DFT code", "energy_above_hull_meV_per_atom": 62, "magnetic_order_without_4f_moments": "antiferromagnetic"}, "notes_on_the_results": {"notes": ["The free electrons' plasma energy is 1.96 eV (1.9 across c and 2.1 along c). The plasmon is given for light polarised along c, where the crystal conducts best. That polarisation's ε₁ first rises through zero at 0.16 eV, but with an ε₂ of 186 that is too damped to count as a plasmon. The lowest zero that is sharp, or has little loss, is the plasmon at 15.71 eV.", "Up to 8 eV, the mean ε₂ of the transitions between bands has a local peak of 8.2 at 6.7 eV. For light polarised along c, the ε₂ of the transitions between bands is already over 1 at 0.3 eV, the lowest energy that is looked at, so no onset is given. A clear window, in which it stays under 1 just above the plasmon, is looked for only where the plasmon lies under 5 eV.", "At 633 nm, by axis, ε is −0.22 + 15i across c and 1.4 + 13i along c. Depending on the polarisation, the reflectance runs from 44 to 53%, a contrast of 9 points.", "The absorption of a small sphere of it in water has no strong, clear peak between 0.5 and 5 eV, but rises to 47 μm² per μm³ by 5 eV. The sphere's plasmon needs ε₁ near −3.5 and a small ε₂.", "From 0.69 eV to 1.75 eV, ε₁ is negative for one polarisation and positive for another, and that is the widest of several such stretches. But to count as hyperbolic it has to be larger in size than ε₂ in both, and no such range is 0.05 eV wide. Within that stretch it comes nearest at 0.93 eV, where ε is 3.0 + 25i across c and −15 + 26i along c.", "The order of its spins splits polarisations that the structure makes alike, so its contrast between polarisations and any hyperbolic range may owe something to that order, and aren't given as values.", "The remaining notes are on the crystal's structure and ground state.", "In its magnetic order, a distortion strains the crystal by up to 0.7%, which is averaged out in the structure that is given."]}, "run_times": {"this_property": ["Our DFT code, r²SCAN single point with independent-particle optics (12 atoms, 360 k-points, 107 empty bands, spin-polarised): 30 min on 16 vCPUs (AMD EPYC)."]}}